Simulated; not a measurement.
{"material": "amorphous HfSiO₄", "defect": "interstitial Cl", "method": "These results are calculated by density functional theory, in the hybrid HSE06 unless a key names another functional. The film is modelled by 6 periodic cells, with no surface, which were chosen from 8 for a low energy, a wide gap and few dangling bonds. First the learned potential PET-MAD-S 1.6 quenched them from the melt at about 70 K/ps, with springs to keep hot anions from pairing. r²SCAN then aged each by keeping whichever of over 100 local disturbances lowered it, and r²SCAN+rVV10 relaxed it to zero stress. Plain r²SCAN then relaxed its atoms once more. Each site is a random hollow of a cell. The film only relaxes about the defect, and isn't melted or annealed with it, so an impurity that was there during growth may be bonded otherwise. The search can move the defect by a bond or more, and to another place at each charge. Our plane-wave PAW DFT code relaxed each charge at fixed volume and spin, first in r²SCAN (500 eV) from distorted starts and from the neighbouring charges' structures, and then in HSE06 (450 eV) from the best of those, at Γ. Spin–orbit coupling and zero-point motion are left out. Charged cells have Kumagai and Oba's correction, and vertical levels that of Gake et al., both in our own code, with the film's dielectric constants from perturbation theory in r²SCAN, at Γ in one to three of its cells.", "known_error": "In our tests, mostly on vacancies, H and main-group guests in oxides and nitrides, a site's thermodynamic level in HSE06 moved by 0.05 eV in VASP at the same structures (root mean square), by 0.2 in a cell four times as large, and by 0.2 with 60% more starts, which moved a mean of six sites by 0.1. Most hardly moved, and a few by 1 eV or more. Those starts moved HSE06's vertical levels by 0.4 eV, and formation energies in both HSE06 and r²SCAN by 0.2, apart from two sites in Si₃N₄. Where we compared them, HSE06's gaps of such cells lay from about 1.5 eV under measured ones (SiO₂ and AlN) to about 1 over (Nb₂O₅), so whether a level near an edge is in a real film's gap isn't settled.", "check_against_measurements": "In HSE06, eleven vertical levels in amorphous oxides were 0.9 eV from measured absorption, photoemission and detrapping energies (root mean square), which misses our bar of 0.6, though an absorption also has the attraction that these leave out. The error in a change was 1.2 eV, against 2.1 for predicting none. HSE06's thermodynamic levels in two silicate glasses failed against redox potentials in melts: under 80% of pairs were in order, and changes were worse than predicting none. A melt compensates each charge and these cells don't, and the errors follow the defect's charge, by about 1 eV for each unit.", "definitions": "A level is the Fermi level at which two relaxed charges are equal in energy, whatever barrier lies between them. A vertical level keeps the atoms of its first charge, and has no attraction between electron and hole. Each method's edges are its own highest filled and lowest empty levels of the same cell with nothing added. They can be tail states, and they and the film's own traps can lie on the miscoordinated atoms that a fast quench leaves. U is the level at which a charge gains an electron less that at which it loses one. It is given only at sites where every carrier is on or beside the defect, so its mean needn't be the difference of the mean levels. A carrier counts as spread if under about half of it lies in a sphere of 15 atoms' volume. So small a cell can't hold a shallow, hydrogen-like state. A state with no unpaired electron is spin-restricted. Each method has its own state of each charge, which is the lowest that it found, except that one with a spread carrier has to be 0.7 eV lower to count, and one with a carrier trapped elsewhere 0.5 eV. Charges that weren't tried can be lower, as the film itself can trap further carriers. A bond is any contact within 0.45 Å of the covalent radii's sum that no third atom bridges at over 80°. Formation energies have the Fermi level at the method's own valence edge, and exchange atoms with Cl₂ molecules. They leave out what the glass itself gained, where undoing the defect shows a gain. An atom's spin or share is that in its Voronoi cell.", "charges_tried": ["+1", "0", "−1"], "site": "3 of 6", "place_angstrom": [5.76, 2.01, 1.73], "the_host_cells_atoms_by_number_of_bonds_in_r2scan": {"Hf": {"5": 3, "6": 9, "7": 6}, "O": {"2": 35, "3": 35, "4": 2}, "Si": {"4": 18}}, "structure_before_relaxing_made_from_the_r2scan_host": {"lattice_angstrom": [[11.518, -0.113, 0.34], [-0.113, 11.461, 0.199], [0.34, 0.199, 11.289]], "positions_angstrom": {"Hf1": [7.66, 9.2, 2.18], "Hf2": [6.88, 6.23, 3.73], "Hf3": [9.66, 10.24, 7.6], "Hf4": [7.88, 3.55, 4.8], "Hf5": [10.28, 5.76, 9.98], "Hf6": [1.87, 8.16, 2.47], "Hf7": [10.61, 1.58, 5.61], "Hf8": [9.3, 8.92, 10.45], "Hf9": [7.27, 6.75, 11.38], "Hf10": [7.3, 0.22, 5.04], "Hf11": [2.53, 3.62, 5.85], "Hf12": [1.2, 1.51, 1.29], "Hf13": [2.42, 6.29, 8.42], "Hf14": [11.29, 7.45, 7.28], "Hf15": [5.84, 5.38, 6.86], "Hf16": [1.48, 0.86, 7.5], "Hf17": [9.59, 0.59, 2.69], "Hf18": [4.98, 1.98, 6.75], "O19": [6.54, 9.59, 6.0], "O20": [5.34, 0.03, 6.17], "O21": [5.98, 5.49, 8.83], "O22": [7.21, 1.67, 10.68], "O23": [5.86, 9.75, 2.57], "O24": [10.62, 7.07, 11.47], "O25": [10.53, 7.1, 2.91], "O26": [0.44, 6.56, 8.76], "O27": [6.72, 6.99, 5.91], "O28": [11.37, 9.42, 6.47], "O29": [9.76, 3.47, 5.84], "O30": [6.53, 2.09, 5.36], "O31": [7.47, 4.14, 2.76], "O32": [2.27, 10.68, 8.38], "O33": [4.5, 3.94, 6.6], "O34": [4.78, 9.69, 8.24], "O35": [9.92, 5.5, 7.9], "O36": [4.1, 11.14, 3.84], "O37": [10.92, 6.75, 5.5], "O38": [9.6, 9.0, 1.24], "O39": [0.94, 3.48, 1.36], "O40": [8.79, 10.44, 9.35], "O41": [4.07, 6.64, 6.83], "O42": [8.59, 7.06, 9.86], "O43": [3.47, 5.2, 9.66], "O44": [3.64, 10.18, 10.57], "O45": [4.86, 0.98, 9.79], "O46": [3.94, 9.11, 5.83], "O47": [4.98, 6.28, 3.23], "O48": [0.95, 9.36, 3.75], "O49": [2.9, 8.11, 9.14], "O50": [2.88, 7.24, 4.4], "O51": [5.47, 6.03, 11.29], "O52": [6.28, 4.71, 4.91], "O53": [9.72, 2.86, 8.24], "O54": [4.51, 0.02, 1.01], "O55": [0.67, 8.42, 0.95], "O56": [7.76, 8.18, 4.07], "O57": [0.88, 2.35, 5.79], "O58": [3.36, 9.27, 2.07], "O59": [7.47, 6.99, 1.95], "O60": [11.11, 0.34, 1.5], "O61": [1.78, 7.71, 6.72], "O62": [3.01, 4.6, 4.2], "O63": [3.63, 1.87, 4.95], "O64": [3.06, 2.02, 7.4], "O65": [8.87, 5.54, 4.36], "O66": [5.37, 3.51, 10.48], "O67": [1.83, 4.95, 7.04], "O68": [8.08, 4.77, 0.2], "O69": [8.18, 10.69, 3.71], "O70": [2.5, 6.3, 2.16], "O71": [0.56, 1.94, 8.87], "O72": [9.82, 1.42, 10.4], "O73": [8.67, 0.18, 6.36], "O74": [10.49, 8.63, 8.75], "O75": [10.81, 3.91, 10.33], "O76": [2.63, 1.03, 11.13], "O77": [8.84, 8.62, 6.59], "O78": [10.95, 2.26, 3.45], "O79": [10.83, 11.32, 4.65], "O80": [7.52, 8.84, 11.43], "O81": [8.19, 11.25, 1.25], "O82": [11.07, 0.33, 7.19], "O83": [8.67, 1.66, 4.22], "O84": [1.79, 11.28, 5.4], "O85": [9.98, 4.26, 1.9], "O86": [8.54, 2.22, 1.32], "O87": [6.26, 2.34, 8.23], "O88": [11.47, 4.84, 3.86], "O89": [7.74, 4.32, 6.9], "O90": [2.12, 1.01, 2.9], "Si91": [3.19, 7.68, 5.93], "Si92": [7.57, 8.34, 5.68], "Si93": [10.4, 6.05, 4.17], "Si94": [11.27, 3.71, 2.73], "Si95": [9.3, 4.13, 7.3], "Si96": [10.69, 7.78, 1.45], "Si97": [8.47, 3.89, 1.51], "Si98": [5.95, 2.17, 9.79], "Si99": [3.33, 9.64, 9.08], "Si100": [4.42, 10.41, 2.42], "Si101": [5.05, 9.92, 6.68], "Si102": [5.02, 5.05, 10.07], "Si103": [3.41, 5.94, 3.43], "Si104": [0.46, 10.37, 4.87], "Si105": [4.0, 0.22, 10.91], "Si106": [8.57, 1.3, 11.39], "Si107": [2.99, 0.63, 4.18], "Si108": [10.66, 2.5, 9.55], "Cl109": [5.76, 2.01, 1.73]}}, "gap_in_hse06_ev": 6.04, "gap_in_r2scan_ev": 4.88, "levels": [{"charges": "+1/0", "above_valence_edge_in_hse06_ev": 1.53, "below_conduction_edge_in_hse06_ev": 4.51, "above_valence_edge_in_r2scan_ev": 0.49}, {"charges": "0/−1", "above_valence_edge_in_hse06_ev": 1.19, "below_conduction_edge_in_hse06_ev": 4.85, "above_valence_edge_in_r2scan_ev": 0.47}, {"charges": "+1/−1", "above_valence_edge_in_hse06_ev": 1.36, "below_conduction_edge_in_hse06_ev": 4.68, "above_valence_edge_in_r2scan_ev": 0.48}], "vertical_levels": [{"from_charge": "+1", "to_charge": "0", "above_valence_edge_in_hse06_ev": 5.1, "below_conduction_edge_in_hse06_ev": 0.94}, {"from_charge": "0", "to_charge": "−1", "above_valence_edge_in_hse06_ev": 3.03, "below_conduction_edge_in_hse06_ev": 3.01}], "u_by_charge_in_hse06_ev": {"0": -0.34}, "states_in_hse06": [{"charge": "+1", "unpaired_electrons": 0, "carriers": "on or beside the defect", "lowest_of_the_charges_tried_at_fermi_levels": "below 1.36 eV", "formation_energy_in_hse06_ev": -0.42, "formation_energy_in_r2scan_ev": 0.2, "correction_included_in_hse06_ev": 0.32, "bonds_of_the_added_Cl": "O at 1.70 Å", "new_bonds_between_anions": ["O31–Cl109 at 1.70 Å"], "other_minima": [{"uncorrected_energy_over_this_in_hse06_ev": 0.75, "unpaired_electrons": 2, "carriers": "some trapped elsewhere in the film"}], "unpaired_electrons_tried_in_either_method": [0, 2], "starts": {"HSE06": 2, "r²SCAN": 26}, "largest_force_ev_per_angstrom": 0.048, "relaxed_positions_of_atoms_that_moved_over_0.15_angstrom": {"Hf2": [6.85, 6.35, 3.81], "O31": [7.36, 3.93, 2.6], "O37": [10.74, 6.71, 5.52], "O65": [8.79, 5.44, 4.21], "Si97": [8.54, 3.79, 1.33], "Cl109": [5.92, 3.11, 2.21]}}, {"charge": "0", "unpaired_electrons": 1, "carriers": "on or beside the defect", "formation_energy_in_hse06_ev": 1.11, "formation_energy_in_r2scan_ev": 0.68, "bonds_of_the_added_Cl": "Hf at 2.61 Å", "atoms_with_most_spin": [{"atom": "Cl109", "spin": 0.51}, {"atom": "O30", "spin": 0.47, "from_the_added_atom_angstrom": 2.4, "bonds": "Hf at 2.12, Hf at 2.13, Hf at 2.16 Å"}], "other_minima": [{"uncorrected_energy_over_this_in_hse06_ev": 0.15, "unpaired_electrons": 1}], "unpaired_electrons_tried_in_either_method": [1], "starts": {"HSE06": 2, "r²SCAN": 27}, "largest_force_ev_per_angstrom": 0.017, "relaxed_positions_of_atoms_that_moved_over_0.15_angstrom": {"O30": [6.61, 2.11, 5.5], "O36": [3.89, 10.96, 3.86], "O58": [3.46, 9.12, 2.01], "Cl109": [6.04, 1.67, 3.23]}}, {"charge": "−1", "unpaired_electrons": 0, "lowest_of_the_charges_tried_at_fermi_levels": "above 1.36 eV", "formation_energy_in_hse06_ev": 2.3, "formation_energy_in_r2scan_ev": 1.15, "correction_included_in_hse06_ev": 0.03, "bonds_of_the_added_Cl": "Hf at 2.49 Å", "unpaired_electrons_tried_in_either_method": [0], "starts": {"HSE06": 1, "r²SCAN": 13}, "largest_force_ev_per_angstrom": 0.01, "relaxed_positions_of_atoms_that_moved_over_0.15_angstrom": {"O30": [6.74, 2.1, 5.7], "O36": [3.89, 10.92, 3.87], "O58": [3.44, 9.1, 2.03], "Cl109": [6.21, 1.37, 2.94]}}]}